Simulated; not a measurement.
{"formula": "AgScF4", "space_group": "P2_1/c", "property": "Seebeck coefficient against doping and temperature", "of": {"carriers": "holes"}, "method": {"name": "Boltzmann equation at a constant relaxation time, on r²SCAN's bands with spin–orbit coupling", "program": "The DFT code and BoltzTraP2 26.3.1", "known_error": "In our only tests with gaps over 1 eV in r²SCAN, on three oxides and TiCoSb, whose gaps reach 2.2 eV, it fell short of all 14 measured coefficients, typically by a third."}, "notes": ["BoltzTraP2 interpolated the bands from 146 k-points that symmetry leaves distinct, and misses further points near the edges by about 1 meV.", "Each mass is that of one parabolic band with as many holes and the same conductivity or Seebeck coefficient.", "The values without an axis are for grains of all orientations side by side. In so low a symmetry the axes are the conductivity's principal ones, which are found anew at each doping and temperature.", "While one sign of carrier conducts, the coefficient depends on how the relaxation time changes with energy, and not on its length. The second set of values has scattering in proportion to the density of states, which in doped crystals missed measurements by more, nearly always falling short, and sometimes had the wrong sign.", "Doping only moves the Fermi level in the static crystal's bands, which is crude at 10²¹ per cm³. Phonon drag and polarons are left out, and whether the crystal can be so doped or so heated isn't calculated.", "The remaining notes are on the crystal's structure and ground state.", "r²SCAN puts Cu's and Ag's filled d levels too high, so such a compound's gap is typically 1 to 2 eV too narrow, and can close."], "caution": "Some of these results are doubtful; see the notes after them.", "values": {"net_doping_per_cm3": [1e+18, 1e+19, 1e+20, 1e+21], "seebeck_coefficient_microvolt_per_K": {"300 K": [663, 465, 272, 112], "600 K": [763, 565, 368, 179], "900 K": [806, 608, 410, 214]}, "seebeck_coefficient_with_scattering_by_density_of_states_microvolt_per_K": {"300 K": [588, 391, 198, 36], "600 K": [690, 492, 295, 108], "900 K": [748, 549, 351, 158]}, "seebeck_coefficient_by_axis_microvolt_per_K": {"best conducting": {"300 K": [669, 471, 278, 118], "600 K": [761, 563, 365, 174], "900 K": [812, 614, 416, 220]}, "second": {"300 K": [666, 468, 276, 120], "600 K": [771, 573, 376, 188], "900 K": [799, 601, 403, 205]}, "third": {"300 K": [648, 450, 255, 83], "600 K": [749, 551, 354, 171], "900 K": [807, 608, 411, 219]}}, "conductivity_over_relaxation_time_1e18_per_ohm_m_s": {"300 K": [0.0061, 0.061, 0.59, 4.5], "600 K": [0.0036, 0.036, 0.35, 3.0], "900 K": [0.0024, 0.024, 0.23, 2.1]}, "conductivity_over_relaxation_time_by_axis_1e18_per_ohm_m_s": {"best conducting": {"300 K": [0.0074, 0.074, 0.72, 5.8], "600 K": [0.0044, 0.044, 0.44, 3.7], "900 K": [0.003, 0.029, 0.29, 2.7]}, "second": {"300 K": [0.007, 0.069, 0.67, 5.2], "600 K": [0.0043, 0.043, 0.42, 3.7], "900 K": [0.0029, 0.029, 0.28, 2.5]}, "third": {"300 K": [0.0039, 0.039, 0.37, 2.4], "600 K": [0.002, 0.02, 0.19, 1.5], "900 K": [0.0013, 0.013, 0.12, 1.1]}}, "fermi_level_below_the_valence_band_top_eV": {"300 K": [-0.14, -0.08, -0.01, 0.07], "600 K": [-0.35, -0.23, -0.11, 0.02], "900 K": [-0.58, -0.41, -0.23, -0.04]}, "conductivity_mass_in_electron_masses": {"300 K": [4.6, 4.7, 4.8, 6.3], "600 K": [7.9, 7.9, 8.1, 9.4], "900 K": [12, 12, 12, 13]}, "seebeck_mass_in_electron_masses": {"300 K": [3.7, 3.7, 3.8, 4.1], "600 K": [4.0, 4.0, 4.0, 4.0], "900 K": [3.8, 3.8, 3.7, 3.6]}, "highest_power_factor_over_relaxation_time_1e10_W_per_m_K2_s": {"300 K": 6.0, "600 K": 9.6, "900 K": 9.6}, "doping_at_that_power_factor_per_cm3": {"300 K": 5e+20, "600 K": 1e+21, "900 K": 1e+21}, "seebeck_coefficient_at_that_power_factor_microvolt_per_K": {"300 K": 151, "600 K": 182, "900 K": 214}, "gap_of_these_bands_eV": 2.69}, "structure": {"cell": {"a": 5.922, "b": 5.215, "c": 5.621, "beta": 99.43}, "sites": [["Ag", "2a", 0, 0, 0], ["Sc", "2d", 0.5, 0, 0.5], ["F", "4e", 0.1905, 0.1427, 0.3977], ["F", "4e", 0.3977, 0.6933, 0.2807]], "relaxed_in": "r²SCAN", "starting_structure": "a calculated one from the Alexandria database"}, "ground_state": {"method": "r²SCAN", "program": "dft", "energy_above_hull_meV_per_atom": 25, "magnetic_order": "none"}, "notes_on_the_results": {"notes": ["The bands have a gap of 2.69 eV, against a gap of 2.74 eV without spin–orbit coupling.", "Within 0.3 eV of their top, the valence bands have maxima at the zone-boundary point k = (0.5, 0, 0) (one valley), at the zone-boundary point k = (0, 0.5, 0.5) (one valley, 0.21 eV lower) and at the zone-boundary point k = (0.5, 0, −0.5) (one valley, 0.26 eV lower). Here k is in the reciprocal axes of the conventional cell. Valleys with a barrier of under 15 meV between them count as one.", "The highest power factor is sought among the dopings of 10¹⁷ to 10²¹ per cm³ that give the coefficient the carriers' own sign, and leave the Fermi level within 0.5 eV of the gap. At 900 K it is still rising at one of those limits."]}, "run_times": {"this_property": ["r²SCAN+SOC single point with band energies, 3 runs (12 atoms, 54 k-points): from 11 s (bands at 87 k-points) to 21 s (bands at 73 k-points) on 16 vCPUs, summing to 52 s.", "BoltzTraP2, band interpolation and Boltzmann transport (12 atoms, 8 bands, 146 irreducible k-points): 5 s on 4 vCPUs (Intel Xeon).", "BoltzTraP2, band interpolation and search for valleys (12 atoms, 8 bands, 146 irreducible k-points): 2 s on 4 vCPUs (Intel Xeon).", "Together these used 14 vCPU-minutes."]}}